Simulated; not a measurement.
{"formula": "AgCuCrF6", "space_group": "C2/c", "property": "surface energy and band edges", "of": {"face": "(0 0 1)", "termination": "half a plane of Ag, with F at 1.43 Å beneath it as cut"}, "method": {"name": "r²SCAN+U (U = 1 eV on Cr) on a slab", "program": "dft"}, "notes": ["The cut leaves half of one plane on each side, and a face that ends in a whole plane can have very different values.", "The cut breaks 12.5 Ag–F (2.35 to 2.51 Å) bonds per nm², for the two new faces together.", "With a U, the d or f electrons at a face may have several states, and no other was sought.", "The slab is bare and stoichiometric. A learned potential (PET-OMat) chose its cut and starting positions, from which r²SCAN+U relaxed it.", "The remaining notes are on the crystal's structure and ground state.", "r²SCAN+U can choose the wrong magnetic order, or give one to a crystal that really has none."], "caution": "Some of these results are doubtful; see the notes after them.", "values": {"surface_energy_J_per_m2": null, "ionisation_energy_eV": null, "electron_affinity_eV": null}, "structure": {"cell": {"a": 5.418, "b": 8.833, "c": 10.276, "beta": 91.46}, "sites": [["Ag", "4a", 0, 0, 0], ["Cu", "4e", 0, 0.3308, 0.25], ["Cr", "4e", 0, 0.6667, 0.25], ["F", "8f", 0.1281, 0.4981, 0.3534], ["F", "8f", 0.1485, 0.1889, 0.8613], ["F", "8f", 0.1936, 0.1778, 0.342]], "relaxed_in": "r²SCAN+U (U = 1 eV on Cr)", "starting_structure": "a calculated one from the Alexandria database", "slab": {"atoms": 72, "thickness_A": 20.5, "surface_cell": {"a": 5.42, "b": 8.83, "gamma": 90.0}}}, "ground_state": {"method": "r²SCAN+U", "program": "dft", "energy_above_hull_meV_per_atom": 34, "magnetic_order": "antiferromagnetic"}, "notes_on_the_results": {"notes": ["More than 3.5 Å below the face, neighbouring atoms move 0.5 Å against each other as the slab relaxes, so it may no longer be a piece of this crystal. So its figures are unreliable, and none is given as a value.", "The remaining notes are on the crystal's structure and ground state.", "The crystal's relaxation began in space group P-31c with 18 atoms in the primitive cell, and didn't keep that symmetry.", "The crystal has moments on Cu, which has no U, and in our tests on such compounds the gap in r²SCAN+U was typically a third of HSE06's."], "on_the_method": {"known_error": "None applies, since it gives no value."}}, "run_times": {"this_property": ["The learned potential PET-OMat, first guess at the structure, which DFT may not use (36 atoms): 10 s on 4 vCPUs (AMD EPYC).", "The learned potential PET-OMat, screening and relaxations of candidate slabs, 6 runs: from 8 s (at most 96 atoms) to 14 min (at most 191 atoms, 10 faces) on 16 vCPUs, summing to 24 min.", "r²SCAN+U relaxation in a fixed cell, 6 runs (spin-polarised, cell with vacuum): from 3.5 min (72 atoms, 15 k-points, 11 steps) to 15 min (180 atoms, 9 k-points, 6 steps) on 16 vCPUs (AMD EPYC), summing to 48 min.", "r²SCAN+U relaxation in a fixed cell, 2 runs (180 atoms, 16 k-points, spin-polarised, cell with vacuum): 16 min (8 steps) and 19 min (5 steps) on 32 vCPUs.", "r²SCAN+U single point, 11 runs (spin-polarised): from 49 s (36 atoms, 72 k-points) to 9.8 min (108 atoms, 30 k-points, cell with vacuum) on 16 vCPUs (AMD EPYC), summing to 36 min.", "r²SCAN+U single point, 2 runs (180 atoms, spin-polarised, cell with vacuum): 13 min (30 k-points) and 14 min (36 k-points) on 32 vCPUs (AMD EPYC).", "r²SCAN+U single point with band energies, 2 runs (180 atoms, bands at 14 k-points, spin-polarised, cell with vacuum): 15 min (30 k-points) and 19 min (36 k-points) on 32 vCPUs (AMD EPYC).", "r²SCAN+U single point with band energies, 2 runs (36 atoms, bands at 1 k-point, spin-polarised): 18 s (16 k-points) and 29 s (54 k-points) on 16 vCPUs (AMD EPYC).", "HSE06 single point with band energies (36 atoms, 16 k-points, bands at 1 k-point, spin-polarised): 78 s on 32 vCPUs (AMD EPYC).", "HSE06 single point, 2 runs (108 atoms, 4 k-points, spin-polarised, cell with vacuum): 15 to 17 min each on 16 vCPUs (AMD EPYC).", "Together these used 90 vCPU-hours.", "These runs were for 4 cuts of its faces together."]}}